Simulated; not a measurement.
{"formula": "BaIn2Bi", "space_group": "Cmcm", "property": "Bader charges", "method": {"name": "r²SCAN+rVV10, with Bader's analysis of the density", "program": "our DFT code", "known_error": "In our tests on over 100 crystals, our DFT code's and VASP's mean charges of an element differed by 0.01 e in the median, and by about 0.3 e at most, in perchlorates, where our DFT code's match a calculation with all the electrons."}, "notes": ["A Bader charge is not an oxidation state: in a salt it's usually smaller, and in an alloy it also counts how the atoms share the space.", "Our own script averages the atoms' charges, and gives any maximum of the density on a bond between two like atoms of a non-metal or metalloid to those atoms.", "Electrons between the atoms, as in an electride, count as an atom's unless the density has a maximum there.", "The values leave out spin–orbit coupling."], "structure": {"cell": {"a": 4.832, "b": 20.876, "c": 5.37}, "sites": [["Ba", "4c", 0, 0.1007, 0.25], ["In", "4c", 0, 0.3208, 0.25], ["In", "4c", 0, 0.7418, 0.25], ["Bi", "4c", 0, 0.4614, 0.25]], "relaxed_in": "r²SCAN+rVV10", "starting_structure": "a calculated one from the Alexandria database"}, "values": {"mean_charges_e": {"Ba": 1.29, "In": -0.26, "Bi": -0.78}, "mean_basin_volumes_Å3": {"Ba": 31.1, "In": 30.7, "Bi": 43.0}}, "ground_state": {"method": "r²SCAN+rVV10", "program": "our DFT code", "energy_above_hull_meV_per_atom": 50, "magnetic_order": "none"}, "run_times": {"this_property": ["Our DFT code, r²SCAN+rVV10 single point with Bader charges (8 atoms, 384 k-points): 13 s on 16 vCPUs (AMD EPYC)."]}}